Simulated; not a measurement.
{"formula": "AgSn4Te5", "space_group": "I4/mmm", "property": "relaxed structure and formation energy", "method": {"name": "r²SCAN+rVV10", "program": "our DFT code", "known_error": "On compounds with a large volume per atom in our tests, it missed measured formation enthalpies by 0.06 eV per atom and volumes by 1.7% on average. Its competing phases and elements may have used one too. Put on one zero, their energies agreed within 0.13 meV per atom in nine of ten, but about one magnetic run in fifty ended in another state."}, "notes": ["A learned potential took the relaxation's first steps, and DFT finished it. No distortion of lower symmetry was looked for, except any that an order of spins or orbitals brings, so the crystal may be unstable against one.", "The values with spin–orbit coupling rest on a further run, with no atom moved. All the others leave it out. In our tests on six compounds, our DFT code and VASP differed by 0.01 eV per atom on average in the coupling's effect on the formation energy.", "The hull is built from a list of measured and predicted phases of these elements, in the same method. Most of those were relaxed by a learned potential and then loosely by DFT, which in a few left the potential's cell as it was.", "In our tests the cohesive energies of 22 transition metals missed by 0.4 eV per atom on average, and a compound carries its elements' errors in proportion.", "The states at the Fermi level are averaged over about 0.1 eV.", "A label such as Sn1 counts that element's sites, in the structure's order.", "The formation energy is relative to fcc Ag, grey Sn and trigonal Te.", "Our list of phases has no other structure of this formula, so none was compared."], "values": {"formation_energy_eV_per_atom": -0.223, "energy_above_hull_meV_per_atom": 31, "cohesive_energy_eV_per_atom": 3.18, "band_gap_eV": 0.0, "states_at_fermi_level_per_eV_per_atom": 0.42, "unenhanced_sommerfeld_coefficient_mJ_per_K2_per_mol_of_atoms": 0.99, "density_g_per_cm3": 6.77, "volume_Å3_per_atom": 29.92, "magnetic_order": "none", "formation_energy_with_spin_orbit_eV_per_atom": -0.212, "band_gap_with_spin_orbit_eV": 0.0, "states_at_fermi_level_with_spin_orbit_per_eV_per_atom": 0.41, "dimensions_of_bonding": 3, "is_polar": false, "nearest_neighbours_Å": {"Sn–Te": 2.99, "Ag–Te": 3.02}, "neighbours": {"Ag": "6 Te (2 at 3.02 and 4 at 3.10 Å) [AgTe₆ octahedron]", "Sn1": "6 Te (4 at 3.10, 1 at 3.12 and 1 at 3.19 Å) [SnTe₆ octahedron]", "Sn2": "6 Te (1 at 2.99, 4 at 3.10 and 1 at 3.21 Å) [SnTe₆ octahedron]", "Te1": "2 Sn at 2.99 Å and 4 Ag at 3.10 Å", "Te2": "1 Ag at 3.02 Å and 5 Sn (4 at 3.10 and 1 at 3.12 Å)", "Te3": "6 Sn (4 at 3.10, 1 at 3.19 and 1 at 3.21 Å)"}, "lowest_mixture_of_other_formulas": [{"formula": "SnTe", "space_group": "Fm-3m", "share_of_atoms": 0.6, "formation_energy_eV_per_atom": -0.283, "structure_is_from": "the Materials Project"}, {"formula": "AgSnTe2", "space_group": "R-3m", "share_of_atoms": 0.4, "formation_energy_eV_per_atom": -0.208, "structure_is_by_analogy": true}], "energy_above_that_mixture_meV_per_atom": 31}, "structure": {"cell": {"a": 4.39, "c": 31.055}, "sites": [["Ag", "2a", 0, 0, 0], ["Sn", "4e", 0, 0, 0.1976], ["Sn", "4e", 0, 0, 0.4036], ["Te", "2b", 0, 0, 0.5], ["Te", "4e", 0, 0, 0.0972], ["Te", "4e", 0, 0, 0.3003]], "relaxed_in": "r²SCAN+rVV10", "before_relaxation": {"source": "a calculated one from the Alexandria database", "space_group": "I4/mmm", "cell": {"a": 4.436, "c": 31.529}, "sites": [["Ag", "2a", 0, 0, 0], ["Sn", "4e", 0, 0, 0.1967], ["Sn", "4e", 0, 0, 0.403], ["Te", "2b", 0, 0, 0.5], ["Te", "4e", 0, 0, 0.0972], ["Te", "4e", 0, 0, 0.3001]]}}, "notes_on_the_results": {"notes": ["Through its 6 Te, Ag shares edges with 4 Ag and 8 Sn, and corners with 4 Ag (Ag–Te–Ag 180°) and 2 Sn. Through its 6 Te, Sn1 shares edges with 12 Sn, and corners with 1 Ag and 5 Sn (Sn–Te–Sn 178 to 180°). Through its 6 Te, Sn2 shares edges with 4 Ag and 8 Sn, and corners with 6 Sn (Sn–Te–Sn 179 to 180°).", "The relaxed crystal is itself among the listed phases, one from Alexandria.", "No lower state came from starting with parallel or opposed spins."]}, "run_times": {"relaxation_and_ground_state": ["The learned potential PET-MAD, first guess at the structure, which DFT may not use (10 atoms): 21 s on 4 vCPUs (Intel Xeon).", "Our DFT code, r²SCAN+rVV10 single point, 6 runs (10 atoms): from 9 s (288 k-points) to 28 s (128 k-points, spin-polarised, light settings) on 4 vCPUs, summing to 1.7 min.", "Our DFT code, r²SCAN+rVV10 single point, 4 runs (spin-polarised, light settings): from 11 s (10 atoms, 128 k-points) to 28 s (20 atoms, 64 k-points) on 16 vCPUs, summing to 65 s.", "Our DFT code, r²SCAN+rVV10 relaxation (10 atoms, 144 k-points, 6 steps): 30 s on 4 vCPUs (Intel Xeon Platinum 8375C).", "Our DFT code, r²SCAN+rVV10 single point with band energies (10 atoms, 243 k-points, bands at 91 k-points): 19 s on 16 vCPUs (Intel Xeon).", "Our DFT code, r²SCAN+rVV10 single point with density of states (10 atoms, 81 k-points, 648-point k-mesh for the density of states): 11 s on 4 vCPUs (AMD EPYC 9R45).", "Our DFT code, r²SCAN+rVV10+SOC single point with density of states (10 atoms, 81 k-points, 648-point k-mesh for the density of states): 3 s on one H100 GPU.", "Together these used 33 vCPU-minutes and 3 s of an H100."]}}